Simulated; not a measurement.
{"series": "HBr splitting across the bonds of phosphosilicate glass with one P to eight Si", "what_changes": "the bond", "about": "These values are gathered from the members' own records, and the series may have further members that aren't given here. A pair of members is compared in the methods that have both. The methods disagree on it if two put it in opposite orders, each by more than any stated margin, and it's otherwise too close to tell if one is within that margin. Signs are counted likewise. A percentage is null where the mean size is within the margin. Agreement between methods doesn't show that they're right.", "quantities": [{"quantity": "the lowest top over the free gas, in eV", "methods_and_checks": ["Plane-wave PAW DFT in VASP 6.6.1, at Γ, in periodic amorphous cells with no surface, which a learned potential quenched or annealed and DFT relaxed. The learned potential PET-MAD searched the bonds, and r²SCAN+rVV10 repeated a few. The other methods are single points at its structures. A molecule H–Y splits across a bond M–X, to give M–Y and X–H. It reacts, with no second one to help it, and energies have no zero-point term. A top is a path's highest saddle, and its barrier counts from the lowest minimum found before it, inside the film. A lowest value is among the few bonds that DFT repeated, and a typical one is a mean over about three near the potential's median. Energies over the free gas include the strain of making room in a cell of fixed volume, which a surface would spare, and which can outweigh the bonds' own energies in a dense film or for a large molecule. At a metal, Y usually ends among several cations, of which M is only one and needn't be the nearest, so a film's different bonds can give much the same products. In a silicate X may have no second Si, so that the reaction there cuts no bridge between two Si. These reactions missed our thin check against measurements: the lowest energies of reaction were about 1.1 eV (530%) too low, the measured ones lay between our lowest and typical ones, and one of three orders was wrong. In small molecules all four functionals put such tops about 0.2 eV (15%) under CCSD(T)'s, so their agreement doesn't bound the error. A typical value is also unsure by about 0.2 eV (11 to 27%), from the choice of bonds. In films with a metal, a harder search moved values by up to 0.4 eV (about half their size), and a large molecule's typical ones by far more."], "members": [{"member": "P–O", "r²SCAN+rVV10": 1.24, "r²SCAN": 1.56, "rev-vdW-DF2": 1.15, "PBE0-D3(BJ)": 1.25}, {"member": "Si–O", "r²SCAN+rVV10": 0.54, "r²SCAN": 0.87, "rev-vdW-DF2": 0.61, "PBE0-D3(BJ)": 0.55}], "agreement": {"margin": 0.1, "all methods": {"on_each_member's_sign": {"agree": 2, "disagree": 0}, "on_each_pair's_order": {"agree": 1, "disagree": 0}}, "r²SCAN against r²SCAN+rVV10": {"on_each_member's_sign": {"agree": 2, "disagree": 0}, "on_each_pair's_order": {"agree": 1, "disagree": 0}, "mean_difference": 0.325, "mean_absolute_difference_as_percent_of_the_mean_size": 36.5, "mean_absolute_difference_in_changes_between_members_as_percent_of_their_mean_size": 1.4}, "rev-vdW-DF2 against r²SCAN+rVV10": {"on_each_member's_sign": {"agree": 2, "disagree": 0}, "on_each_pair's_order": {"agree": 1, "disagree": 0}, "mean_difference": -0.01, "mean_absolute_difference_as_percent_of_the_mean_size": 9.0, "mean_absolute_difference_in_changes_between_members_as_percent_of_their_mean_size": 22.9}, "PBE0-D3(BJ) against r²SCAN+rVV10": {"on_each_member's_sign": {"agree": 2, "disagree": 0}, "on_each_pair's_order": {"agree": 1, "disagree": 0}, "mean_difference": 0.01, "mean_absolute_difference_as_percent_of_the_mean_size": 1.1, "mean_absolute_difference_in_changes_between_members_as_percent_of_their_mean_size": 0.0}}}, {"quantity": "the barrier at the bond with the lowest top, in eV", "methods_and_checks": ["Plane-wave PAW DFT in VASP 6.6.1, at Γ, in periodic amorphous cells with no surface, which a learned potential quenched or annealed and DFT relaxed. The learned potential PET-MAD searched the bonds, and r²SCAN+rVV10 repeated a few. The other methods are single points at its structures. A molecule H–Y splits across a bond M–X, to give M–Y and X–H. It reacts, with no second one to help it, and energies have no zero-point term. A top is a path's highest saddle, and its barrier counts from the lowest minimum found before it, inside the film. A lowest value is among the few bonds that DFT repeated, and a typical one is a mean over about three near the potential's median. Energies over the free gas include the strain of making room in a cell of fixed volume, which a surface would spare, and which can outweigh the bonds' own energies in a dense film or for a large molecule. At a metal, Y usually ends among several cations, of which M is only one and needn't be the nearest, so a film's different bonds can give much the same products. In a silicate X may have no second Si, so that the reaction there cuts no bridge between two Si. These reactions missed our thin check against measurements: the lowest energies of reaction were about 1.1 eV (530%) too low, the measured ones lay between our lowest and typical ones, and one of three orders was wrong. In small molecules all four functionals put such tops about 0.2 eV (15%) under CCSD(T)'s, so their agreement doesn't bound the error. A typical value is also unsure by about 0.2 eV (11 to 27%), from the choice of bonds. In films with a metal, a harder search moved values by up to 0.4 eV (about half their size), and a large molecule's typical ones by far more."], "members": [{"member": "P–O", "r²SCAN+rVV10": 1.57, "r²SCAN": 1.58, "rev-vdW-DF2": 1.39, "PBE0-D3(BJ)": 1.59}, {"member": "Si–O", "r²SCAN+rVV10": 0.87, "r²SCAN": 0.88, "rev-vdW-DF2": 0.84, "PBE0-D3(BJ)": 0.9}], "agreement": {"margin": 0.1, "all methods": {"on_each_member's_sign": {"agree": 2, "disagree": 0}, "on_each_pair's_order": {"agree": 1, "disagree": 0}}, "r²SCAN against r²SCAN+rVV10": {"on_each_member's_sign": {"agree": 2, "disagree": 0}, "on_each_pair's_order": {"agree": 1, "disagree": 0}, "mean_difference": 0.01, "mean_absolute_difference_as_percent_of_the_mean_size": 0.8, "mean_absolute_difference_in_changes_between_members_as_percent_of_their_mean_size": 0.0}, "rev-vdW-DF2 against r²SCAN+rVV10": {"on_each_member's_sign": {"agree": 2, "disagree": 0}, "on_each_pair's_order": {"agree": 1, "disagree": 0}, "mean_difference": -0.105, "mean_absolute_difference_as_percent_of_the_mean_size": 8.6, "mean_absolute_difference_in_changes_between_members_as_percent_of_their_mean_size": 21.4}, "PBE0-D3(BJ) against r²SCAN+rVV10": {"on_each_member's_sign": {"agree": 2, "disagree": 0}, "on_each_pair's_order": {"agree": 1, "disagree": 0}, "mean_difference": 0.025, "mean_absolute_difference_as_percent_of_the_mean_size": 2.0, "mean_absolute_difference_in_changes_between_members_as_percent_of_their_mean_size": 1.4}}}, {"quantity": "the lowest energy of reaction, in eV", "methods_and_checks": ["Plane-wave PAW DFT in VASP 6.6.1, at Γ, in periodic amorphous cells with no surface, which a learned potential quenched or annealed and DFT relaxed. The learned potential PET-MAD searched the bonds, and r²SCAN+rVV10 repeated a few. The other methods are single points at its structures. A molecule H–Y splits across a bond M–X, to give M–Y and X–H. It reacts, with no second one to help it, and energies have no zero-point term. A top is a path's highest saddle, and its barrier counts from the lowest minimum found before it, inside the film. A lowest value is among the few bonds that DFT repeated, and a typical one is a mean over about three near the potential's median. Energies over the free gas include the strain of making room in a cell of fixed volume, which a surface would spare, and which can outweigh the bonds' own energies in a dense film or for a large molecule. At a metal, Y usually ends among several cations, of which M is only one and needn't be the nearest, so a film's different bonds can give much the same products. In a silicate X may have no second Si, so that the reaction there cuts no bridge between two Si. These reactions missed our thin check against measurements: the lowest energies of reaction were about 1.1 eV (530%) too low, the measured ones lay between our lowest and typical ones, and one of three orders was wrong. In small molecules all four functionals put such tops about 0.2 eV (15%) under CCSD(T)'s, so their agreement doesn't bound the error. A typical value is also unsure by about 0.2 eV (11 to 27%), from the choice of bonds. In films with a metal, a harder search moved values by up to 0.4 eV (about half their size), and a large molecule's typical ones by far more."], "members": [{"member": "P–O", "r²SCAN+rVV10": -0.21, "r²SCAN": 0.09, "rev-vdW-DF2": -0.21, "PBE0-D3(BJ)": -0.23}, {"member": "Si–O", "r²SCAN+rVV10": -0.17, "r²SCAN": 0.13, "rev-vdW-DF2": -0.09, "PBE0-D3(BJ)": -0.22}], "agreement": {"margin": 0.1, "all methods": {"on_each_member's_sign": {"agree": 0, "disagree": 1, "too_close_to_tell": 1}, "on_each_pair's_order": {"agree": 0, "disagree": 0, "too_close_to_tell": 1}}, "r²SCAN against r²SCAN+rVV10": {"on_each_member's_sign": {"agree": 0, "disagree": 1, "too_close_to_tell": 1}, "on_each_pair's_order": {"agree": 0, "disagree": 0, "too_close_to_tell": 1}, "mean_difference": 0.3, "mean_absolute_difference_as_percent_of_the_mean_size": 157.9, "mean_absolute_difference_in_changes_between_members_as_percent_of_their_mean_size": null}, "rev-vdW-DF2 against r²SCAN+rVV10": {"on_each_member's_sign": {"agree": 1, "disagree": 0, "too_close_to_tell": 1}, "on_each_pair's_order": {"agree": 0, "disagree": 0, "too_close_to_tell": 1}, "mean_difference": 0.04, "mean_absolute_difference_as_percent_of_the_mean_size": 21.1, "mean_absolute_difference_in_changes_between_members_as_percent_of_their_mean_size": null}, "PBE0-D3(BJ) against r²SCAN+rVV10": {"on_each_member's_sign": {"agree": 2, "disagree": 0}, "on_each_pair's_order": {"agree": 0, "disagree": 0, "too_close_to_tell": 1}, "mean_difference": -0.035, "mean_absolute_difference_as_percent_of_the_mean_size": 18.4, "mean_absolute_difference_in_changes_between_members_as_percent_of_their_mean_size": null}}}, {"quantity": "a typical top over the free gas, in eV", "methods_and_checks": ["Plane-wave PAW DFT in VASP 6.6.1, at Γ, in periodic amorphous cells with no surface, which a learned potential quenched or annealed and DFT relaxed. The learned potential PET-MAD searched the bonds, and r²SCAN+rVV10 repeated a few. The other methods are single points at its structures. A molecule H–Y splits across a bond M–X, to give M–Y and X–H. It reacts, with no second one to help it, and energies have no zero-point term. A top is a path's highest saddle, and its barrier counts from the lowest minimum found before it, inside the film. A lowest value is among the few bonds that DFT repeated, and a typical one is a mean over about three near the potential's median. Energies over the free gas include the strain of making room in a cell of fixed volume, which a surface would spare, and which can outweigh the bonds' own energies in a dense film or for a large molecule. At a metal, Y usually ends among several cations, of which M is only one and needn't be the nearest, so a film's different bonds can give much the same products. In a silicate X may have no second Si, so that the reaction there cuts no bridge between two Si. These reactions missed our thin check against measurements: the lowest energies of reaction were about 1.1 eV (530%) too low, the measured ones lay between our lowest and typical ones, and one of three orders was wrong. In small molecules all four functionals put such tops about 0.2 eV (15%) under CCSD(T)'s, so their agreement doesn't bound the error. A typical value is also unsure by about 0.2 eV (11 to 27%), from the choice of bonds. In films with a metal, a harder search moved values by up to 0.4 eV (about half their size), and a large molecule's typical ones by far more."], "members": [{"member": "P–O", "note": "It's over 3 bonds. A doubt at one of them: The path's stretches weren't all joined by saddles' own descents, so it may have a further hump. A doubt at one of them: The path's stretches weren't all joined by saddles' own descents, so it may have a further hump.", "r²SCAN+rVV10": 2.02, "r²SCAN": 2.37, "rev-vdW-DF2": 1.98, "PBE0-D3(BJ)": 2.06}, {"member": "Si–O", "note": "It's over 3 bonds. M and X stay bonded at 1 of them.", "r²SCAN+rVV10": 1.83, "r²SCAN": 2.19, "rev-vdW-DF2": 1.77, "PBE0-D3(BJ)": 1.87}], "agreement": {"margin": 0.1, "all methods": {"on_each_member's_sign": {"agree": 2, "disagree": 0}, "on_each_pair's_order": {"agree": 1, "disagree": 0}}, "r²SCAN against r²SCAN+rVV10": {"on_each_member's_sign": {"agree": 2, "disagree": 0}, "on_each_pair's_order": {"agree": 1, "disagree": 0}, "mean_difference": 0.355, "mean_absolute_difference_as_percent_of_the_mean_size": 18.4, "mean_absolute_difference_in_changes_between_members_as_percent_of_their_mean_size": 5.3}, "rev-vdW-DF2 against r²SCAN+rVV10": {"on_each_member's_sign": {"agree": 2, "disagree": 0}, "on_each_pair's_order": {"agree": 1, "disagree": 0}, "mean_difference": -0.05, "mean_absolute_difference_as_percent_of_the_mean_size": 2.6, "mean_absolute_difference_in_changes_between_members_as_percent_of_their_mean_size": 10.5}, "PBE0-D3(BJ) against r²SCAN+rVV10": {"on_each_member's_sign": {"agree": 2, "disagree": 0}, "on_each_pair's_order": {"agree": 1, "disagree": 0}, "mean_difference": 0.04, "mean_absolute_difference_as_percent_of_the_mean_size": 2.1, "mean_absolute_difference_in_changes_between_members_as_percent_of_their_mean_size": 0.0}}}, {"quantity": "a typical barrier, in eV", "methods_and_checks": ["Plane-wave PAW DFT in VASP 6.6.1, at Γ, in periodic amorphous cells with no surface, which a learned potential quenched or annealed and DFT relaxed. The learned potential PET-MAD searched the bonds, and r²SCAN+rVV10 repeated a few. The other methods are single points at its structures. A molecule H–Y splits across a bond M–X, to give M–Y and X–H. It reacts, with no second one to help it, and energies have no zero-point term. A top is a path's highest saddle, and its barrier counts from the lowest minimum found before it, inside the film. A lowest value is among the few bonds that DFT repeated, and a typical one is a mean over about three near the potential's median. Energies over the free gas include the strain of making room in a cell of fixed volume, which a surface would spare, and which can outweigh the bonds' own energies in a dense film or for a large molecule. At a metal, Y usually ends among several cations, of which M is only one and needn't be the nearest, so a film's different bonds can give much the same products. In a silicate X may have no second Si, so that the reaction there cuts no bridge between two Si. These reactions missed our thin check against measurements: the lowest energies of reaction were about 1.1 eV (530%) too low, the measured ones lay between our lowest and typical ones, and one of three orders was wrong. In small molecules all four functionals put such tops about 0.2 eV (15%) under CCSD(T)'s, so their agreement doesn't bound the error. A typical value is also unsure by about 0.2 eV (11 to 27%), from the choice of bonds. In films with a metal, a harder search moved values by up to 0.4 eV (about half their size), and a large molecule's typical ones by far more."], "members": [{"member": "P–O", "note": "It's over 3 bonds. A doubt at one of them: The path's stretches weren't all joined by saddles' own descents, so it may have a further hump. A doubt at one of them: The path's stretches weren't all joined by saddles' own descents, so it may have a further hump.", "r²SCAN+rVV10": 2.42, "r²SCAN": 2.45, "rev-vdW-DF2": 2.33, "PBE0-D3(BJ)": 2.46}, {"member": "Si–O", "note": "It's over 3 bonds. M and X stay bonded at 1 of them.", "r²SCAN+rVV10": 1.71, "r²SCAN": 1.73, "rev-vdW-DF2": 1.57, "PBE0-D3(BJ)": 1.75}], "agreement": {"margin": 0.1, "all methods": {"on_each_member's_sign": {"agree": 2, "disagree": 0}, "on_each_pair's_order": {"agree": 1, "disagree": 0}}, "r²SCAN against r²SCAN+rVV10": {"on_each_member's_sign": {"agree": 2, "disagree": 0}, "on_each_pair's_order": {"agree": 1, "disagree": 0}, "mean_difference": 0.025, "mean_absolute_difference_as_percent_of_the_mean_size": 1.2, "mean_absolute_difference_in_changes_between_members_as_percent_of_their_mean_size": 1.4}, "rev-vdW-DF2 against r²SCAN+rVV10": {"on_each_member's_sign": {"agree": 2, "disagree": 0}, "on_each_pair's_order": {"agree": 1, "disagree": 0}, "mean_difference": -0.115, "mean_absolute_difference_as_percent_of_the_mean_size": 5.6, "mean_absolute_difference_in_changes_between_members_as_percent_of_their_mean_size": 7.0}, "PBE0-D3(BJ) against r²SCAN+rVV10": {"on_each_member's_sign": {"agree": 2, "disagree": 0}, "on_each_pair's_order": {"agree": 1, "disagree": 0}, "mean_difference": 0.04, "mean_absolute_difference_as_percent_of_the_mean_size": 1.9, "mean_absolute_difference_in_changes_between_members_as_percent_of_their_mean_size": 0.0}}}, {"quantity": "a typical energy of reaction, in eV", "methods_and_checks": ["Plane-wave PAW DFT in VASP 6.6.1, at Γ, in periodic amorphous cells with no surface, which a learned potential quenched or annealed and DFT relaxed. The learned potential PET-MAD searched the bonds, and r²SCAN+rVV10 repeated a few. The other methods are single points at its structures. A molecule H–Y splits across a bond M–X, to give M–Y and X–H. It reacts, with no second one to help it, and energies have no zero-point term. A top is a path's highest saddle, and its barrier counts from the lowest minimum found before it, inside the film. A lowest value is among the few bonds that DFT repeated, and a typical one is a mean over about three near the potential's median. Energies over the free gas include the strain of making room in a cell of fixed volume, which a surface would spare, and which can outweigh the bonds' own energies in a dense film or for a large molecule. At a metal, Y usually ends among several cations, of which M is only one and needn't be the nearest, so a film's different bonds can give much the same products. In a silicate X may have no second Si, so that the reaction there cuts no bridge between two Si. These reactions missed our thin check against measurements: the lowest energies of reaction were about 1.1 eV (530%) too low, the measured ones lay between our lowest and typical ones, and one of three orders was wrong. In small molecules all four functionals put such tops about 0.2 eV (15%) under CCSD(T)'s, so their agreement doesn't bound the error. A typical value is also unsure by about 0.2 eV (11 to 27%), from the choice of bonds. In films with a metal, a harder search moved values by up to 0.4 eV (about half their size), and a large molecule's typical ones by far more."], "members": [{"member": "P–O", "note": "It's over 3 bonds.", "r²SCAN+rVV10": 0.78, "r²SCAN": 1.12, "rev-vdW-DF2": 0.73, "PBE0-D3(BJ)": 0.79}, {"member": "Si–O", "note": "It's over 3 bonds. M and X stay bonded at 1 of them.", "r²SCAN+rVV10": 1.05, "r²SCAN": 1.41, "rev-vdW-DF2": 1.04, "PBE0-D3(BJ)": 1.06}], "agreement": {"margin": 0.1, "all methods": {"on_each_member's_sign": {"agree": 2, "disagree": 0}, "on_each_pair's_order": {"agree": 1, "disagree": 0}}, "r²SCAN against r²SCAN+rVV10": {"on_each_member's_sign": {"agree": 2, "disagree": 0}, "on_each_pair's_order": {"agree": 1, "disagree": 0}, "mean_difference": 0.35, "mean_absolute_difference_as_percent_of_the_mean_size": 38.3, "mean_absolute_difference_in_changes_between_members_as_percent_of_their_mean_size": 7.4}, "rev-vdW-DF2 against r²SCAN+rVV10": {"on_each_member's_sign": {"agree": 2, "disagree": 0}, "on_each_pair's_order": {"agree": 1, "disagree": 0}, "mean_difference": -0.03, "mean_absolute_difference_as_percent_of_the_mean_size": 3.3, "mean_absolute_difference_in_changes_between_members_as_percent_of_their_mean_size": 14.8}, "PBE0-D3(BJ) against r²SCAN+rVV10": {"on_each_member's_sign": {"agree": 2, "disagree": 0}, "on_each_pair's_order": {"agree": 1, "disagree": 0}, "mean_difference": 0.01, "mean_absolute_difference_as_percent_of_the_mean_size": 1.1, "mean_absolute_difference_in_changes_between_members_as_percent_of_their_mean_size": 0.0}}}]}